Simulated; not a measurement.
{"formula": "Y3RuBr3", "space_group": "P2_1/m", "property": "optical response and colour of a metal", "method": {"name": "r²SCAN+rVV10", "program": "dft", "known_error": "In our tests on 21 metals, its reflectance near 633 nm missed the measured one by 4 percentage points in the median, but by 19 to 28 in copper, TiN and AuAl₂, and in an earlier test by 38 in VN."}, "notes": ["The spectrum is that of independent particles, without local fields or spin–orbit coupling. The free electrons' damping isn't calculated, but taken as 0.1 eV. The transitions between bands are smeared by 0.1 eV, and their lifetimes, which would smooth peaks and dips, are left out.", "A reflectance is a flat surface's at normal incidence, and the colour is that of its mirror reflection in daylight. They and ε are means over polarisations. The film is free-standing and has that mean ε, and the sunlight is AM1.5G. The sphere is far smaller than the wavelength, and a value for a range is a mean over photon energy. The dip is the lowest clear local minimum from 390 to 750 nm, and its place is only rough."], "caution": "The crystal's structure or ground state is in some doubt; see the notes after the results.", "values": {"unscreened_plasma_energy_of_free_electrons_eV": null, "polarisation_of_plasmon_and_onset": "none, as they are those of the mean ε", "lowest_plasmon_eV": null, "interband_onset_eV": null, "reflectance_percent": {"450 nm": 27, "550 nm": 36, "633 nm": 33, "650 nm": 32}, "permittivity_at_633_nm": {"ε1": 10, "ε2": 6.5}, "dip_in_reflectance": {"wavelength_nm": 440, "reflectance_percent": 26}, "interband_ε2": {"0.5 eV": 9.7, "0.75 eV": 3.9, "1 eV": 5.1, "1.25 eV": 2.7, "1.5 eV": 3.9, "2 eV": 7.0, "3 eV": 5.8, "5 eV": 5.0}, "colour_CIELAB": {"L*": 65, "a*": -3, "b*": 9, "C*": 10}, "sunlight_absorbed_by_an_opaque_piece_percent": 69, "daylight_through_a_10_nm_film_percent": 44, "width_of_hyperbolic_range_eV": 0.27, "absorption_of_a_small_sphere_in_water_um2_per_um3": {"400 to 700 nm": 13, "700 to 1350 nm": 4.5}, "mean_interband_ε2_from_800_to_2500_nm": 4.3}, "structure": {"cell": {"a": 8.308, "b": 4.052, "c": 11.71, "beta": 93.35}, "sites": [["Y", "2e", 0.1084, 0.25, 0.3334], ["Y", "2e", 0.1428, 0.25, 0.862], ["Y", "2e", 0.7248, 0.25, 0.8902], ["Ru", "2e", 0.056, 0.25, 0.0985], ["Br", "2e", 0.1366, 0.25, 0.6008], ["Br", "2e", 0.5683, 0.25, 0.133], ["Br", "2e", 0.6452, 0.25, 0.6326]], "relaxed_in": "r²SCAN+rVV10", "starting_structure": "a calculated one from the Alexandria database"}, "ground_state": {"method": "r²SCAN+rVV10", "program": "dft", "energy_above_hull_meV_per_atom": 7, "magnetic_order": "none"}, "notes_on_the_results": {"notes": ["In this method it is a semimetal, whose few free carriers depend on how the Fermi level is smeared. Their plasma energy comes out about 0.6 eV (0.8 along b, 0.7 along a and 0.4 along c), which is too rough to count as a value, and the plasmon gets none either.", "Up to 8 eV, the mean ε₂ of the transitions between bands has local peaks of 9.6 at 2.2 eV and 7.8 at 3.4 eV. It is already over 1 at 0.3 eV, the lowest energy that is looked at, so no onset is given.", "At 633 nm, depending on the polarisation, the reflectance runs from 30 to 37%, a contrast of 8 points by the unrounded values.", "Between 0.5 and 5 eV, a small sphere of it in water absorbs with its most prominent peak at 1.08 eV, where its cross-section for each volume is 7.7 μm² per μm³ and ε is −0.75 + 4.2i for the polarisation that absorbs most. By 5 eV that cross-section has risen further, to 52. The sphere's plasmon needs ε₁ near −3.5 and a small ε₂.", "From 0.45 eV to 0.72 eV the crystal is hyperbolic: ε₁ is negative for one polarisation and positive for another, and in both larger in size than ε₂. The loss matters least at 0.56 eV, where ε is −21 + 15i along b and 12 + 1.8i at 14° from c. Its lower end is set by the negative ε₁, and just beyond it ε is −41 + 43i along b. Its upper end is set by the negative ε₁, and just beyond it ε is −6.2 + 6.5i along b.", "The remaining notes are on the crystal's structure and ground state.", "Learned potentials relaxed some other structures of this formula and put them higher, and DFT didn't calculate them, so one may still be lower."]}, "run_times": {"this_property": ["r²SCAN+rVV10 single point with independent-particle optics (14 atoms, 168 k-points, 84-point k-mesh for the optics, 218 bands, k·p interpolation between the k-points): 72 s on 16 vCPUs (Intel Xeon)."]}}